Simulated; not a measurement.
{"formula": "Ca4C3S", "space_group": "R3m", "property": "electric field gradients and quadrupole couplings", "method": {"name": "r²SCAN+rVV10", "program": "dft", "known_error": "In our tests on 74 crystals, 83 quadrupole couplings of various elements lay typically 10% from the measured ones, and within 25% four times in five, though small ones can be far off."}, "notes": ["The gradients are for atoms at rest. Vzz is the tensor's principal value of largest size. A coupling is the size of eQVzz/h, for the isotope's tabulated quadrupole moment Q (Stone, IAEA, INDC(NDS)-0833, 2021). A site's number counts its element's sites in the structure's order."], "values": {"sites": {"Ca1": {"Vzz_1e21_V_per_m2": 0.82, "asymmetry": 0.0, "isotope": "43Ca", "quadrupole_coupling_size_MHz": 0.808, "highest_NQR_line_MHz": 0.173}, "Ca2": {"Vzz_1e21_V_per_m2": 0.08, "asymmetry": 0.0, "isotope": "43Ca", "quadrupole_coupling_size_MHz": 0.074, "highest_NQR_line_MHz": 0.016}, "Ca3": {"Vzz_1e21_V_per_m2": -0.41, "asymmetry": 0.0, "isotope": "43Ca", "quadrupole_coupling_size_MHz": 0.401, "highest_NQR_line_MHz": 0.086}, "Ca4": {"Vzz_1e21_V_per_m2": -1.86, "asymmetry": 0.0, "isotope": "43Ca", "quadrupole_coupling_size_MHz": 1.84, "highest_NQR_line_MHz": 0.394}, "C1": {"Vzz_1e21_V_per_m2": -1.54, "asymmetry": 0.0}, "C2": {"Vzz_1e21_V_per_m2": -3.85, "asymmetry": 0.0}, "C3": {"Vzz_1e21_V_per_m2": -1.43, "asymmetry": 0.0}, "S": {"Vzz_1e21_V_per_m2": 0.33, "asymmetry": 0.0, "Vzz_axis": "along c", "isotope": "33S", "quadrupole_coupling_size_MHz": 0.556, "highest_NQR_line_MHz": 0.278}}}, "structure": {"cell": {"a": 4.012, "c": 36.623}, "sites": [["Ca", "3a", 0, 0, 0], ["Ca", "3a", 0, 0, 0.1512], ["Ca", "3a", 0, 0, 0.4092], ["Ca", "3a", 0, 0, 0.5768], ["C", "3a", 0, 0, 0.706], ["C", "3a", 0, 0, 0.7423], ["C", "3a", 0, 0, 0.7788], ["S", "3a", 0, 0, 0.2867]], "relaxed_in": "r²SCAN+rVV10", "starting_structure": "a calculated one from the Open Quantum Materials Database"}, "ground_state": {"method": "r²SCAN+rVV10", "program": "dft", "energy_above_hull_meV_per_atom": 101, "magnetic_order": "none"}, "notes_on_the_results": {"notes": ["By Löwdin's projections, S's p orbital along the axis of Vzz holds 1.65 electrons, and the two across it 1.66 each on average. These counts move charge from anions to cations, so they compare only between sites with like neighbours, and to about 0.03 electron. In our tests an imbalance of under 0.2 electron followed the gradient poorly.", "At Ca1, Ca2, Ca3, Ca4, C1, C2 and C3, a coarser mesh of k-points may change the gradient by up to a quarter, or by 0.04 × 10²¹ V/m² where it is small."]}, "run_times": {"this_property": ["r²SCAN+rVV10 single point with electric field gradients, 2 runs (8 atoms): 12 s (1,250 k-points) and 18 s (2,646 k-points) on 16 vCPUs (AMD EPYC).", "r²SCAN+rVV10 single point (8 atoms, 675 k-points): 25 s on 4 vCPUs (AMD EPYC).", "Together these used 9.7 vCPU-minutes."]}}